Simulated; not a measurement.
{"formula": "TiCo", "space_group": "Pm-3m", "property": "the elastic constants, and the bulk, shear and Young's moduli", "method": {"name": "small strains, starting from the crystal as relaxed in revPBE+D3", "program": "our DFT code", "run_in": "revPBE+D3", "as_run": ["Our DFT code strained the relaxed crystal, in revPBE+D3."], "in_general": "The cell is strained slightly along each independent direction, its atoms are relaxed, and the elastic constants are read from the stresses, in the ground state's own method and magnetic order. The moduli are Hill's means for a dense polycrystal at 0 K. They say how a perfect crystal gives at first, and nothing of when it yields or breaks. Our DFT code, VASP or ABINIT gives the forces and stresses, and our own scripts fit the constants to them. Outside our DFT code they also relax the atoms, and they correct VASP's stress for its cutoff."}, "notes": ["Our DFT code strained the relaxed crystal, in revPBE+D3."], "structure": {"cell": {"a": 2.928}, "sites": [["Ti", "1a", 0, 0, 0], ["Co", "1b", 0.5, 0.5, 0.5]], "relaxed_in": "revPBE+D3", "starting_structure": "a calculated one from the Materials Project"}, "values": {"bulk_modulus_in_GPa": 183, "shear_modulus_in_GPa": 77, "Young's_modulus_in_GPa": 201}, "notes_on_the_results": {"notes": ["Elastic constants in GPa (atoms relaxed under strains of about 2%): C₁₁ = 277, C₁₂ = 137, C₄₄ = 81.1.", "A polycrystal, by Hill's mean: bulk modulus 183 GPa, shear modulus 76.5 GPa, Young's modulus 201 GPa, Poisson's ratio 0.32."]}, "run_times": {"this_calculation": ["Our DFT code, revPBE+D3 relaxation in a fixed cell for the elastic constants, 2 runs (2 atoms, 28×28×28 k-mesh, spin-polarised, 1 step): 27 s each on 16 vCPUs.", "Our DFT code, revPBE+D3 relaxation in a fixed cell for the elastic constants (2 atoms, 28×28×28 k-mesh, spin-polarised, 1 step): 31 s on 4 vCPUs (Intel Xeon).", "Together these used 16 vCPU-minutes."]}}